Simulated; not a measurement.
{"material": "amorphous SiO₂/largely crystalline HfO₂ with an oxide layer of 75% Ba and 25% Po", "family": "dipole layers between amorphous silica and largely crystalline hafnia", "design": {"dopant": "Ba", "codopant": "Po", "share": 25}, "added_cations_1e14_per_cm2": {"Ba": 5.44, "Po": 1.81}, "method": "Learned potentials made this structure. NEP89 quenched the two films, and PET-MAD relaxed them, and then, with every mass set to 25 u, melted the middle of the stack at 5000 K, held it at 3200 K for 4.5 ps, cooled it to 1400 K in 9 ps and then to 100 K, and relaxed it. r²SCAN at 500 eV (PAW, Γ point, dipole correction) then relaxed it for up to 12 steps, towards 0.12 eV/Å. Atoms tagged 0 stayed where the potentials put them, and those tagged 2 moved as one body. The undoped stacks' and crystalline oxides' values were calculated beforehand in the DFT code, with the same PAW files. A threshold shift is the vacuum step of a blank, which is the same stack with a layer of HfO₂, less this stack's.", "check_against_measurements": "This method missed its check: for six elements, differences between mean shifts were 0.32 V off, where 0.25 was allowed and predicting no change gives 0.44. That supports a large change's direction, and not its size. The other quantities are unchecked. No measured shift was compared for Ba. No measured shift was compared for Po.", "limits": "There is no silicon channel, gate metal or fixed charge, and the layer was put at the interface by hand. The potentials have no explicit long-range electrostatics. PET-MAD's energies favour large dipoles more than r²SCAN's do, so it probably exaggerates differences between layers. The slab's free faces can set its gap. The melt's height is fixed by an assumed volume for each oxide, which the added thickness mostly repeats.", "note": "This is one small glass. Its step scatters from glass to glass by 0.6 to 1.2 V, depending on the layer, so only the mean of many is a prediction. A state's shares are as the DFT code divides it among the atoms, and another division would give other shares.", "zero_of_the_shifts": "The blank only adds HfO₂ to HfO₂, which should shift nothing, yet its vacuum step lies 0.26 ± 0.05 V from that of the stack with no layer, for an unknown cause. So the zero of these shifts is unsure by about that much, and those from the blank were mostly more negative than the measured ones.", "threshold_shift_of_all_cells_V": {"mean": -1.208, "standard_error": 0.083, "cells": 128, "mean_from_the_stack_with_no_layer": -0.944}, "r2SCAN": {"vacuum_step_hafnia_less_silica_eV": -0.504, "slab_gap_eV": 2.984, "highest_filled_state_shares": {"O": 0.95, "Si": 0.0, "Hf": 0.05, "Ba": 0.0, "Po": 0.0}, "lowest_empty_state_shares": {"O": 0.5, "Si": 0.01, "Hf": 0.04, "Ba": 0.02, "Po": 0.43}, "threshold_shift_V": -1.02, "largest_force_left_eV_per_angstrom": 0.278, "dopants": {"Ba": {"effective_coordination_number": 5.37, "oxygen_bond_angstrom": 2.69, "share_of_its_oxygens_on_Si": 0.42, "share_of_its_oxygens_on_Hf": 0.67}, "Po": {"effective_coordination_number": 4.21, "oxygen_bond_angstrom": 2.147, "share_of_its_oxygens_on_Si": 0.29, "share_of_its_oxygens_on_Hf": 0.57}}, "Si_O_Si_bridges": 43, "oxygens_on_one_Si": 10, "O_O_bonds": 0}, "structure_from_the_learned_potentials": {"cell_angstrom": [10.5, 10.5, 30.0], "elements": "O Si Si O O O Si O O O O Si O Si Si O Si Si O O O Si Si O O O O O O O O O Si O O O Si Si O O O Si O O O O Si O Si O Si O O O O Si O O Si Si O O Si Si O O Si O Si O O O Hf O O Hf O O Hf O O O Hf Hf Hf O O Hf O O Hf O O Hf O O O Hf O O O O O O Hf Hf O O O O O O O O O O O Hf Hf O O O O O O Hf Hf O O Hf O O Hf Hf Hf O O O O Hf O Hf Hf Hf Ba Ba O O O O Po O O O O Ba O O Po Ba Ba Ba", "tags": "110111100111101011111011101101111001010000000011000001100111110010010000122122112221122122111222111111122111211212221221112122122211222221111221111111111111111111", "positions_angstrom": [[10.43, 4.264, 10.319], [2.241, 8.683, 9.455], [0.545, 3.571, 9.011], [2.191, 7.739, 13.814], [0.241, 6.386, 11.716], [4.037, 7.83, 17.343], [2.635, 2.568, 10.626], [4.433, 6.752, 5.424], [5.133, 9.379, 5.92], [1.522, 2.377, 9.485], [4.814, 5.447, 9.634], [9.322, 7.03, 11.067], [0.376, 4.126, 12.993], [8.955, 9.348, 7.06], [5.281, 10.187, 12.341], [5.259, 4.156, 5.48], [3.112, 9.046, 13.677], [9.179, 1.762, 16.048], [2.982, 2.488, 14.516], [3.99, 1.901, 9.923], [7.82, 2.192, 16.836], [8.358, 6.497, 8.314], [3.022, 1.37, 13.375], [5.624, 0.04, 10.769], [5.874, 4.949, 12.697], [4.256, 7.725, 7.861], [9.225, 6.436, 9.617], [8.05, 6.42, 11.897], [6.817, 6.023, 8.238], [2.316, 1.757, 11.974], [1.736, 3.683, 18.678], [6.556, 9.842, 13.226], [4.619, 0.391, 9.508], [9.848, 2.943, 8.036], [9.446, 10.3, 8.274], [4.59, 1.029, 13.031], [4.066, 5.213, 5.858], [0.812, 4.784, 11.574], [5.896, 3.523, 7.89], [5.955, 1.586, 5.964], [10.474, 4.151, 5.747], [6.244, 3.152, 6.344], [1.408, 8.662, 8.097], [2.59, 8.597, 5.856], [10.284, 9.016, 6.135], [8.441, 7.936, 7.634], [7.211, 4.956, 11.86], [2.336, 4.187, 11.18], [6.064, 0.06, 6.578], [7.864, 3.404, 6.158], [1.165, 8.214, 6.564], [2.559, 4.74, 5.41], [1.379, 4.453, 7.913], [9.687, 0.728, 10.738], [9.217, 8.643, 10.887], [1.242, 4.994, 6.362], [0.971, 6.608, 6.393], [2.742, 7.091, 9.643], [9.423, 4.134, 13.793], [9.99, 9.916, 9.943], [3.432, 9.789, 9.506], [7.031, 4.388, 10.3], [9.262, 3.897, 6.822], [3.867, 6.323, 8.651], [1.021, 9.326, 10.334], [5.434, 0.229, 8.078], [4.122, 8.143, 6.263], [2.257, 10.467, 13.822], [6.134, 4.733, 8.951], [9.126, 5.378, 7.464], [7.634, 10.082, 6.421], [3.843, 5.244, 7.457], [3.024, 7.184, 15.811], [5.603, 7.687, 22.773], [5.602, 10.41, 22.58], [0.337, 2.306, 19.219], [9.102, 7.686, 22.772], [7.354, 5.201, 24.534], [0.372, 7.623, 19.458], [7.264, 3.784, 20.454], [9.105, 10.41, 22.58], [0.352, 2.76, 24.584], [9.102, 3.908, 24.161], [9.141, 4.856, 20.468], [7.522, 2.358, 18.921], [3.851, 5.201, 24.535], [9.1, 2.436, 22.772], [3.683, 7.543, 19.25], [3.852, 8.009, 24.587], [7.352, 2.759, 24.59], [9.036, 10.16, 20.438], [0.369, 1.061, 20.908], [9.296, 6.217, 18.908], [9.104, 9.157, 24.163], [0.353, 8.009, 24.586], [0.353, 10.452, 24.537], [2.728, 5.176, 15.604], [2.157, 4.801, 20.399], [5.604, 6.731, 19.236], [1.958, 8.826, 18.961], [7.53, 6.332, 20.872], [9.247, 8.747, 18.857], [9.226, 3.592, 18.824], [0.351, 5.202, 24.535], [2.103, 3.907, 24.161], [7.578, 7.442, 19.094], [3.767, 6.307, 20.965], [5.833, 1.157, 18.744], [7.352, 10.45, 24.537], [3.805, 1.082, 20.959], [5.128, 6.149, 15.305], [9.104, 5.161, 22.577], [4.011, 3.947, 20.091], [2.103, 10.41, 22.58], [5.603, 5.161, 22.579], [5.603, 2.436, 22.774], [7.388, 1.105, 20.92], [5.603, 3.908, 24.162], [7.352, 6.572, 23.061], [2.011, 6.282, 18.984], [9.099, 1.018, 18.99], [0.331, 6.287, 20.97], [2.103, 2.435, 22.772], [7.103, 9.165, 20.094], [3.852, 2.76, 24.588], [3.852, 1.321, 23.063], [5.623, 5.059, 20.398], [7.353, 8.009, 24.589], [2.102, 5.161, 22.578], [2.103, 9.157, 24.162], [0.373, 3.734, 20.776], [4.078, 9.202, 20.264], [0.352, 6.571, 23.06], [5.603, 9.157, 24.163], [0.351, 1.321, 23.062], [2.102, 7.687, 22.77], [3.852, 10.451, 24.538], [0.035, 2.077, 16.921], [4.06, 9.086, 12.362], [2.13, 10.312, 20.43], [0.312, 9.069, 20.842], [7.352, 1.321, 23.063], [3.852, 6.572, 23.061], [5.564, 0.104, 20.449], [1.197, 10.226, 16.704], [0.365, 4.9, 16.886], [9.292, 5.436, 14.702], [9.156, 0.24, 15.453], [5.36, 3.548, 15.552], [7.211, 7.187, 17.078], [4.157, 4.437, 14.205], [1.9, 0.974, 18.803], [8.304, 3.935, 12.597], [6.199, 4.3, 18.17], [1.142, 7.544, 16.34], [6.325, 9.476, 15.92], [9.315, 2.762, 14.667], [3.964, 8.98, 15.053], [6.685, 5.185, 16.354], [10.152, 7.788, 14.248], [8.301, 1.163, 12.565], [3.888, 2.684, 17.788]]}, "structure_after_r2SCAN": {"cell_angstrom": [10.5, 10.5, 30.0], "elements": "O Si Si O O O Si O O O O Si O Si Si O Si Si O O O Si Si O O O O O O O O O Si O O O Si Si O O O Si O O O O Si O Si O Si O O O O Si O O Si Si O O Si Si O O Si O Si O O O Hf O O Hf O O Hf O O O Hf Hf Hf O O Hf O O Hf O O Hf O O O Hf O O O O O O Hf Hf O O O O O O O O O O O Hf Hf O O O O O O Hf Hf O O Hf O O Hf Hf Hf O O O O Hf O Hf Hf Hf Ba Ba O O O O Po O O O O Ba O O Po Ba Ba Ba", "tags": "110111100111101011111011101101111001010000000011000001100111110010010000122122112221122122111222111111122111211212221221112122122211222221111221111111111111111111", "positions_angstrom": [[10.472, 4.304, 10.306], [2.242, 8.69, 9.453], [0.545, 3.571, 9.011], [2.131, 7.77, 13.884], [0.379, 6.474, 11.602], [4.558, 7.763, 17.028], [2.69, 2.62, 10.562], [4.433, 6.752, 5.424], [5.133, 9.379, 5.92], [1.536, 2.378, 9.47], [4.819, 5.447, 9.634], [9.416, 7.075, 11.042], [0.563, 4.24, 12.913], [8.955, 9.348, 7.06], [5.288, 10.074, 12.28], [5.259, 4.156, 5.48], [3.076, 9.04, 13.609], [9.502, 1.628, 15.767], [3.155, 2.45, 14.494], [4.033, 1.917, 9.873], [8.19, 2.144, 16.56], [8.358, 6.497, 8.314], [3.111, 1.375, 13.32], [5.628, -0.03, 10.718], [6.08, 4.894, 12.675], [4.256, 7.725, 7.861], [9.245, 6.471, 9.6], [8.198, 6.385, 11.897], [6.817, 6.023, 8.238], [2.421, 1.884, 11.955], [2.188, 3.582, 18.342], [6.565, 9.689, 13.141], [4.62, 0.387, 9.492], [9.848, 2.943, 8.036], [9.446, 10.3, 8.274], [4.648, 0.944, 12.951], [4.066, 5.213, 5.858], [0.933, 4.888, 11.474], [5.896, 3.523, 7.89], [5.955, 1.586, 5.964], [10.474, 4.151, 5.747], [6.244, 3.152, 6.344], [1.408, 8.662, 8.097], [2.59, 8.597, 5.856], [10.284, 9.016, 6.135], [8.441, 7.936, 7.634], [7.382, 4.917, 11.79], [2.431, 4.268, 11.029], [6.064, 0.06, 6.578], [7.864, 3.404, 6.158], [1.165, 8.214, 6.564], [2.559, 4.74, 5.41], [1.379, 4.453, 7.913], [9.734, 0.771, 10.701], [9.224, 8.682, 10.857], [1.242, 4.994, 6.362], [0.971, 6.608, 6.393], [2.75, 7.095, 9.642], [9.596, 4.034, 13.618], [10.011, 9.944, 9.926], [3.413, 9.812, 9.482], [7.093, 4.385, 10.244], [9.262, 3.897, 6.822], [3.867, 6.323, 8.651], [1.032, 9.335, 10.331], [5.434, 0.229, 8.078], [4.122, 8.143, 6.263], [2.276, 10.49, 13.68], [6.134, 4.733, 8.951], [9.126, 5.378, 7.464], [7.634, 10.082, 6.421], [3.843, 5.244, 7.457], [3.207, 7.151, 15.762], [6.138, 7.582, 22.405], [6.137, 10.306, 22.211], [0.824, 2.199, 18.947], [9.638, 7.582, 22.403], [7.89, 5.096, 24.166], [0.927, 7.496, 18.904], [7.758, 3.683, 20.121], [9.64, 10.305, 22.212], [0.887, 2.655, 24.216], [9.638, 3.803, 23.793], [9.657, 4.772, 20.121], [8.015, 2.206, 18.657], [4.387, 5.097, 24.166], [9.636, 2.332, 22.403], [4.236, 7.439, 18.946], [4.387, 7.905, 24.218], [7.887, 2.654, 24.221], [9.576, 10.002, 20.068], [0.893, 0.935, 20.573], [9.781, 6.076, 18.498], [9.639, 9.052, 23.795], [0.888, 7.904, 24.218], [0.889, 10.347, 24.168], [2.923, 5.201, 15.353], [2.646, 4.722, 20.046], [6.148, 6.649, 18.853], [2.558, 8.735, 18.62], [8.06, 6.233, 20.492], [9.757, 8.638, 18.407], [9.709, 3.448, 18.535], [0.887, 5.097, 24.166], [2.638, 3.802, 23.793], [8.115, 7.332, 18.71], [4.305, 6.202, 20.606], [6.351, 0.955, 18.368], [7.888, 10.345, 24.168], [4.344, 0.979, 20.568], [5.312, 6.079, 15.114], [9.64, 5.056, 22.209], [4.5, 3.848, 19.78], [2.639, 10.305, 22.211], [6.138, 5.056, 22.21], [6.138, 2.331, 22.406], [7.911, 1.001, 20.543], [6.138, 3.803, 23.793], [7.887, 6.467, 22.692], [2.626, 6.162, 18.567], [9.619, 0.881, 18.639], [0.887, 6.187, 20.517], [2.638, 2.331, 22.403], [7.654, 9.038, 19.747], [4.388, 2.655, 24.219], [4.388, 1.216, 22.694], [6.131, 4.956, 20.032], [7.888, 7.904, 24.22], [2.637, 5.056, 22.21], [2.638, 9.052, 23.794], [0.88, 3.62, 20.471], [4.626, 9.08, 19.968], [0.887, 6.466, 22.692], [6.139, 9.053, 23.795], [0.886, 1.216, 22.693], [2.638, 7.583, 22.402], [4.388, 10.346, 24.169], [0.389, 1.947, 16.566], [4.037, 8.995, 12.298], [2.662, 10.193, 20.079], [0.832, 8.943, 20.357], [7.887, 1.217, 22.694], [4.387, 6.467, 22.692], [6.093, -0.034, 20.116], [1.526, 10.192, 16.463], [0.7, 4.626, 16.545], [9.324, 5.244, 14.623], [9.396, 0.089, 15.207], [5.608, 3.474, 15.319], [7.719, 7.129, 16.645], [4.366, 4.394, 14.052], [2.381, 0.88, 18.464], [8.479, 3.848, 12.43], [6.591, 4.24, 17.882], [1.356, 7.428, 16.539], [6.41, 9.382, 15.831], [9.613, 2.593, 14.366], [3.961, 9.038, 14.976], [6.96, 5.118, 16.054], [10.01, 7.749, 14.624], [8.307, 1.037, 12.532], [4.358, 2.522, 17.574]]}, "run_times": ["melt and quench of 2 cells with the learned potential PET-MAD, 64 runs (162 atoms): 1,970 to 12,846 s each on 4 vCPUs (AMD EPYC, Intel Xeon).", "r²SCAN relaxation, 128 runs (162 atoms): 371 to 2,532 s each on 16 vCPUs (AMD EPYC, Intel Xeon).", "HSE06 single point, 4 runs (162 atoms): 584 to 1,464 s each on 16 vCPUs (AMD EPYC, Intel Xeon)."]}